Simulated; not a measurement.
{"formula": "Ba2AuSb3", "space_group": "Fmmm", "property": "relaxed structure and formation energy", "method": {"name": "r²SCAN+rVV10", "program": "dft"}, "notes": ["A learned potential took the relaxation's first steps, and DFT finished it. No distortion of lower symmetry was looked for, except any that an order of spins or orbitals brings, so the crystal may be unstable against one.", "The values with spin–orbit coupling rest on a further run, with no atom moved. All the others leave it out.", "The hull is built from a list of measured and predicted phases of these elements, in the same method. Most of those were relaxed by a learned potential and then loosely by DFT, which in a few left the potential's cell as it was.", "In our tests the cohesive energies of 22 transition metals missed by 0.4 eV per atom on average, and a compound carries its elements' errors in proportion.", "The states at the Fermi level are averaged over about 0.1 eV.", "A label such as Ba1 counts that element's sites, in the structure's order.", "The formation energy is relative to bcc Ba, fcc Au and rhombohedral Sb.", "Our list of phases has no other structure of this formula, so none was compared."], "values": {"formation_energy_eV_per_atom": -0.895, "energy_above_hull_meV_per_atom": 87, "cohesive_energy_eV_per_atom": 3.67, "band_gap_eV": 0.0, "states_at_fermi_level_per_eV_per_atom": 0.31, "unenhanced_sommerfeld_coefficient_mJ_per_K2_per_mol_of_atoms": 0.74, "density_g_per_cm3": 6.86, "volume_Å3_per_atom": 33.75, "magnetic_order": "none", "formation_energy_with_spin_orbit_eV_per_atom": -0.899, "band_gap_with_spin_orbit_eV": 0.0, "states_at_fermi_level_with_spin_orbit_per_eV_per_atom": 0.31, "dimensions_of_bonding": 3, "is_polar": false, "nearest_neighbours_Å": {"Au–Sb": 2.66, "Ba–Sb": 3.5}, "neighbours": {"Ba1": "8 Sb (4 at 3.57 and 4 at 3.82 Å) and 4 Au at 3.74 Å", "Ba2": "10 Sb (2 at 3.50, 4 at 3.67 and 4 at 3.99 Å) and 2 Au at 3.77 Å", "Au": "3 Sb (1 at 2.66 and 2 at 2.68 Å) and 6 Ba (4 at 3.74 and 2 at 3.77 Å)", "Sb1": "1 Au at 2.66 Å, 2 Sb at 3.14 Å and 6 Ba (2 at 3.50 and 4 at 3.82 Å)", "Sb2": "1 Au at 2.68 Å, 2 Sb at 2.87 and 3.14 Å and 6 Ba (2 at 3.57, 2 at 3.67 and 2 at 3.99 Å)"}, "lowest_mixture_of_other_formulas": [{"formula": "BaSb2", "space_group": "P2_1/m", "share_of_atoms": 0.5, "formation_energy_eV_per_atom": -0.903, "structure_is_from": "the Materials Project"}, {"formula": "BaAuSb", "space_group": "P6_3/mmc", "share_of_atoms": 0.5, "formation_energy_eV_per_atom": -1.061, "structure_is_from": "the Materials Project"}], "energy_above_that_mixture_meV_per_atom": 87}, "structure": {"cell": {"a": 9.617, "b": 10.39, "c": 16.215}, "sites": [["Ba", "8f", 0.25, 0.25, 0.25], ["Ba", "8g", 0.2418, 0, 0], ["Au", "8i", 0, 0, 0.3253], ["Sb", "8i", 0, 0, 0.1614], ["Sb", "16m", 0, 0.2204, 0.4114]], "relaxed_in": "r²SCAN+rVV10", "before_relaxation": {"source": "a calculated one from the Alexandria database", "space_group": "Fmmm", "cell": {"a": 9.699, "b": 10.467, "c": 16.568}, "sites": [["Ba", "8f", 0.25, 0.25, 0.25], ["Ba", "8g", 0.2403, 0, 0], ["Au", "8i", 0, 0, 0.327], ["Sb", "8i", 0, 0, 0.1635], ["Sb", "16m", 0, 0.2226, 0.4118]]}}, "notes_on_the_results": {"notes": ["No moments survive from a start with parallel spins."], "on_the_method": {"known_error": "On compounds with a large volume per atom in our tests, it missed measured formation enthalpies by 0.06 eV per atom and volumes by 1.7% on average. Its competing phases and elements may have used any of our builds. Put on one zero, their energies agreed within 0.13 meV per atom in nine of ten, but about one magnetic run in fifty ended in another state."}}, "run_times": {"relaxation_and_ground_state": ["The learned potential PET-MAD, first guess at the structure, which DFT may not use (12 atoms): 11 s on 4 vCPUs (Intel Xeon).", "r²SCAN+rVV10 single point, 2 runs (12 atoms): 16 s (75 k-points, light settings) and 23 s (32 k-points, spin-polarised) on 4 vCPUs.", "r²SCAN+rVV10 single point, 2 runs (12 atoms): 9 s (200 k-points) and 10 s (75 k-points, spin-polarised, light settings) on 16 vCPUs.", "r²SCAN+rVV10 relaxation (12 atoms, 96 k-points, 7 steps): 17 s on 16 vCPUs (AMD EPYC).", "r²SCAN+rVV10 single point with band energies (12 atoms, 128 k-points, bands at 102 k-points): 21 s on 16 vCPUs (Intel Xeon).", "r²SCAN+rVV10 single point with density of states (12 atoms, 45 k-points, 360-point k-mesh for the density of states): 10 s on 16 vCPUs (AMD EPYC).", "r²SCAN+rVV10+SOC single point with density of states (12 atoms, 45 k-points, 360-point k-mesh for the density of states): 37 s on 16 vCPUs (AMD EPYC).", "Together these used 31 vCPU-minutes."]}}